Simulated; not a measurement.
{"formula": "YIn2F4", "space_group": "I4/mmm", "property": "plasma frequency and Fermi velocity", "method": {"name": "r²SCAN", "program": "The DFT code and BoltzTraP2 26.3.1", "known_error": "In our tests on 28 metals, its plasma frequencies missed the measured ones by 13% in the median and were mostly too high, most of all in the magnets Fe and FeSn, at 1.7 and 2.6 times the measured."}, "notes": ["BoltzTraP2 interpolated the bands from 712 irreducible k-points. The sums over the Fermi surface are at 300 K, without spin–orbit coupling. The plasma frequency is Drude's, unscreened. All electrons are taken to have one mean free path λ, which isn't calculated. Correlations that make electrons heavier are left out."], "caution": "Some of these results are doubtful; see the notes after them.", "structure": {"cell": {"a": 4.342, "c": 17.954}, "sites": [["Y", "2a", 0, 0, 0], ["In", "4e", 0, 0, 0.2417], ["F", "4c", 0, 0.5, 0], ["F", "4e", 0, 0, 0.1208]], "relaxed_in": "r²SCAN", "starting_structure": "a calculated one from the Alexandria database"}, "values": {"plasma_frequency_eV": 4.67, "rms_fermi_velocity_1e5_m_per_s": 13.6, "resistivity_times_mean_free_path_1e-16_ohm_m2": 31.5, "lowest_plasma_frequency_eV": 0.05, "highest_plasma_frequency_eV": 5.72, "resistivity_times_mean_free_path_along_best_axis_1e-16_ohm_m2": 21.0, "resistivity_times_mean_free_path_along_worst_axis_1e-16_ohm_m2": null}, "ground_state": {"method": "r²SCAN", "program": "dft", "energy_above_hull_meV_per_atom": 130, "magnetic_order": "none"}, "notes_on_the_results": {"notes": ["The plasma frequency is 5.72 eV in the ab plane and 0.05 along c, with a root mean square of 4.67. On their own k-mesh, these sums have 0.11 states per eV and atom at the Fermi level.", "The resistivity times λ is 21.0 × 10⁻¹⁶ Ω m² in the ab plane and over 100000 along c, with a harmonic mean of 31.5. A product of over 999 isn't given as a value, since it is only rough, and the k-mesh's noise can make it far too low.", "A plasma frequency under 0.2 eV may be mostly the k-mesh's noise."]}, "run_times": {"this_property": ["r²SCAN single point with band energies, 2 runs (7 atoms, 243 k-points): 10 s (bands at 60 k-points) and 11 s (bands at 108 k-points) on 4 vCPUs (AMD EPYC).", "r²SCAN single point with band energies, 5 runs (7 atoms, 243 k-points): from 6 s (bands at 264 k-points) to 16 s (bands at 712 k-points) on 16 vCPUs (AMD EPYC), summing to 52 s.", "BoltzTraP2, band interpolation and Boltzmann transport, 4 runs (7 atoms, 3 bands): from 6 s (60 irreducible k-points) to 9 s (712 irreducible k-points) on 4 vCPUs (Intel Xeon), summing to 27 s.", "Together these used 17 vCPU-minutes."]}}